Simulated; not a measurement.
{"formula": "ZnGaAlS4", "space_group": "I-4", "property": "refractive index and optical absorption", "method": {"name": "r²SCAN by independent particles, moved to HSE06's gap, without excitons, local fields, phonons or spin–orbit coupling", "program": "dft", "known_error": "In our tests on 54 crystals with direct gaps over 1.2 eV, it missed the refractive index measured below the gap by 3% on average, while Abbe numbers were about a quarter too high, and absorption near the edge was often only half the measured."}, "notes": ["The remaining notes are on the crystal's structure and ground state.", "The gap in r²SCAN is typically 20 to 30% too narrow, by our tests."], "values": {"refractive_index_at_long_wavelengths": 2.26, "electronic_permittivity": 5.11, "refractive_index_at_589_nm": 2.34, "refractive_index_at_589_nm_by_polarisation": {"across c": 2.34, "along c": 2.35}, "birefringence_at_long_wavelengths": 0.0, "birefringence_at_589_nm": 0.002, "abbe_number": 21, "onset_of_direct_absorption_at_1_per_μm_eV": 4.12, "onset_above_band_gap_eV": 0.04, "onset_of_direct_absorption_at_10_per_μm_eV": 4.72, "direct_absorption_at_589_nm_per_μm": 0, "efficiency_of_an_ideal_solar_cell_0.5_μm_thick_by_direct_absorption_percent": 0.0}, "structure": {"cell": {"a": 5.311, "c": 10.383}, "sites": [["Zn", "2a", 0, 0, 0], ["Ga", "2c", 0, 0.5, 0.25], ["Al", "2b", 0, 0, 0.5], ["S", "8g", 0.2406, 0.2466, 0.6284]], "relaxed_in": "r²SCAN", "starting_structure": "a calculated one from the Materials Project"}, "ground_state": {"method": "r²SCAN", "program": "dft", "energy_above_hull_meV_per_atom": 3, "magnetic_order": "none"}, "notes_on_the_results": {"notes": ["Every transition is moved up by 0.58 eV, which makes the least direct gap 4.08 eV, as in HSE06. That is also its band gap.", "The transition across r²SCAN's least direct gap, at Γ, is allowed: its Kane energy 2|p|²/m is 3.60 eV, as a mean over polarisations (0.00 across c and 11 along c). Another strong transition lies only 0.03 eV higher, and isn't counted.", "The polarisations' onsets lie close together: their spread, from where one reaches 1 per μm to where all do, is 0.03 eV.", "Up to 11 eV, the mean ε₂, smoothed, has peaks of 4.5 at 5.1 eV and 11 at 7.4 eV.", "The onsets share the error of HSE06's gap. In our tests on crystals other than halides to which it gave 4 to 6 eV, HSE06 missed 14 measured band gaps by 0.4 eV on average, nearly always too narrow, and 28 edges of absorption by as much, either way."]}, "run_times": {"this_property": ["HSE06 single point with band energies (7 atoms, 32 k-points, bands at 3 k-points): 14 s on 16 vCPUs (AMD EPYC).", "r²SCAN single point with independent-particle optics, 2 runs (7 atoms, 128 k-points): 22 s (1 k-point for the optics, 14 empty bands) and 1.9 min (29 empty bands) on 4 vCPUs.", "Together these used 13 vCPU-minutes."]}}